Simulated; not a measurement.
{"formula": "Mn2ScO4", "space_group": "Imma", "property": "magnetic ground state among collinear orders", "method": {"name": "r²SCAN+U (U = 1.7 eV on Mn)", "program": "dft", "known_error": "On oxides and halides with a U in our tests, it told rightly whether a magnet has a net moment or is an antiferromagnet in 158 of 184, missed measured ordered moments by 0.3 μB on average, and gave an order to 10 of 11 that really have none. Its competing phases and elements may have used any of our builds. Put on one zero, their energies agreed within 0.13 meV per atom in nine of ten, but about one magnetic run in fifty ended in another state."}, "notes": ["The moments are spins alone, and a site's is that within a sphere whose radius is about 0.4 of its atom's shortest bond.", "A label such as Mn1 counts that element's sites, in the structure's order.", "In our tests on oxides, the gap in r²SCAN with a U missed measured ones by 0.5 eV on average, and was about as often too wide as too narrow."], "caution": "Some of these results are doubtful; see the notes after them.", "structure": {"cell": {"a": 5.908, "b": 6.185, "c": 9.026}, "sites": [["Mn", "4c", 0.25, 0.25, 0.25], ["Mn", "4e", 0, 0.25, 0.6323], ["Sc", "4a", 0, 0, 0], ["O", "8h", 0, 0.0381, 0.2392], ["O", "8i", 0.2322, 0.25, 0.0034]], "relaxed_in": "r²SCAN+U (U = 1.7 eV on Mn)", "starting_structure": "a calculated one from the Materials Project"}, "values": {"magnetic_order": "antiferromagnetic", "kind_of_order_is_decided_in_this_method": true, "net_moment_μB_per_formula_unit": 0.0, "site_moments_μB": {"Mn1": [3.42, -3.42], "Mn2": [3.99, -3.99], "O2": [0.08, -0.08, 0.02, -0.02]}, "list_of_orders": [{"order": "the ground state's order (spins opposed in all of the Mn1–Mn1 pairs at 2.97 Å, all of the Mn2–Mn2 pairs at 3.66 Å, half of the Mn1–Mn2 pairs at 3.75 Å and all of the Mn2–Mn2 pairs at 3.90 Å)", "energy_meV_per_magnetic_atom": -26}, {"order": "spins opposed in half of the Mn1–Mn1 pairs at 2.97 Å, half of the Mn2–Mn2 pairs at 3.66 Å, 3/4 of the Mn1–Mn2 pairs at 3.75 Å and all of the Mn2–Mn2 pairs at 3.90 Å", "energy_meV_per_magnetic_atom": -25}, {"order": "spins opposed in none of the Mn1–Mn1 pairs at 2.97 Å, none of the Mn2–Mn2 pairs at 3.66 Å, all of the Mn1–Mn2 pairs at 3.75 Å and all of the Mn2–Mn2 pairs at 3.90 Å", "energy_meV_per_magnetic_atom": -23}, {"order": "parallel spins", "energy_meV_per_magnetic_atom": 0}]}, "ground_state": {"method": "r²SCAN+U", "program": "dft", "energy_above_hull_meV_per_atom": 36}, "notes_on_the_results": {"notes": ["By their coarse meshes of k-points, the list's energies can be several meV off.", "Spins are opposed in all of the Mn1–Mn1 pairs at 2.95 Å and in half of the Mn1–Mn2 pairs at 3.59 Å. The spins form (110) layers 1.1 Å apart, two up and two down.", "This is the lowest state found from 14 collinear starts. The list's distances and energies, per Mn, are from rougher runs with fewer k-points, on the structure relaxed from parallel spins. With the two compared states relaxed and with the full k-points, this state lies 28 meV per Mn below parallel spins. The list leaves out further states, from −22 up.", "The electrons with a U may settle in several states, and this is the lowest that a search found in this cell."]}}